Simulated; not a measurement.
{"material": "amorphous SiO₂/largely crystalline HfO₂ with an oxide layer of Be, at 10.9×10¹⁴ cations/cm²", "family": "thinner and thicker dipole layers between amorphous silica and largely crystalline hafnia", "design": {"dopant": "Be", "codopant": null, "share": 50, "cations": 12}, "added_cations_1e14_per_cm2": {"Be": 10.88}, "method": "Learned potentials made this structure. NEP89 quenched the two films, and PET-MAD relaxed them, and then, with every mass set to 25 u, melted the middle of the stack at 5000 K, held it at 3200 K for 4.5 ps, cooled it to 1400 K in 9 ps and then to 100 K, and relaxed it. r²SCAN at 500 eV (PAW, Γ point, dipole correction) then relaxed it for up to 12 steps, towards 0.12 eV/Å. Atoms tagged 0 stayed where the potentials put them, and those tagged 2 moved as one body. The undoped stacks' and crystalline oxides' values were calculated beforehand in the DFT code, with the same PAW files. A threshold shift is the vacuum step of a blank, which is the same stack with a layer of HfO₂, less this stack's. The blank's layer has as many cations as this one. What HSE06 adds to the blank is taken from a blank with eight. No cell was tested for whether bonds still join the silica to the hafnia.", "check_against_measurements": "At this dose the method failed its check. With La, Al and Y, mean shifts from the blank were 0.37 V off, where predicting no shift gives 0.29, though the three came out in the measured order. From the stack with no layer, which wasn't the check's zero, they were 0.20 V off. The measured values were interpolated or scaled from other doses, and the other elements and quantities are unchecked at this one. No measured shift was compared for Be.", "limits": "There is no silicon channel, gate metal or fixed charge, and the layer was put at the interface by hand. The potentials have no explicit long-range electrostatics. PET-MAD's energies favour large dipoles more than r²SCAN's do, so it probably exaggerates differences between layers. The slab's free faces can set its gap. The melt's height is fixed by an assumed volume for each oxide, which the added thickness mostly repeats.", "note": "This is one small glass. Its step scatters from glass to glass by 0.6 to 1.2 V, depending on the layer, so only the mean of many is a prediction. A state's shares are as the DFT code divides it among the atoms, and another division would give other shares.", "zero_of_the_shifts": "The blank only adds HfO₂ to HfO₂, which should shift nothing, yet its vacuum step lies 0.41 ± 0.05 V from that of the stack with no layer, for an unknown cause. So the zero of these shifts is unsure by about that much, and those from the blank were mostly more negative than the measured ones. This layer's mean shift is negative from the blank and positive from the stack with no layer, so the calculation doesn't show which way it moves a threshold.", "threshold_shift_of_all_cells_V": {"mean": -0.054, "standard_error": 0.084, "cells": 128, "mean_from_the_stack_with_no_layer": 0.356}, "r2SCAN": {"vacuum_step_hafnia_less_silica_eV": -1.469, "slab_gap_eV": 4.429, "highest_filled_state_shares": {"O": 0.95, "Si": 0.0, "Hf": 0.04, "Be": 0.01}, "lowest_empty_state_shares": {"O": 0.39, "Si": 0.0, "Hf": 0.61, "Be": 0.0}, "threshold_shift_V": -1.078, "largest_force_left_eV_per_angstrom": 0.085, "dopants": {"Be": {"effective_coordination_number": 3.19, "oxygen_bond_angstrom": 1.564, "share_of_its_oxygens_on_Si": 0.47, "share_of_its_oxygens_on_Hf": 0.67}}, "Si_O_Si_bridges": 42, "oxygens_on_one_Si": 13, "O_O_bonds": 0}, "structure_from_the_learned_potentials": {"cell_angstrom": [10.5, 10.5, 28.0], "elements": "O O Si O O O O Si Si O O Si O O O Si O O Si Si Si O O Si O O O Si O O Si Si O O O O O Si Si O O O Si Si O O Si O O Si O O O O O O O O O Si O Si Si O O O O Si Si O O Si Hf O O O Hf Hf O O O Hf O Hf O Hf Hf O O Hf Hf O O O O Hf O O O O Hf Hf O Hf Hf O O O O O O O O O Hf Hf Hf Hf O O O O O Hf O O Hf O O O O Hf O O O Hf Hf O O O Hf O O O O O O O O Be O Be O Be Be O Be Be O Be Be O O O Be Be Be Be", "tags": "100010111010110001101101111100110011101101010001000101011110010100001000112212121111212222222122211212122112112211121222122111111112122211221221111111111111111111111111", "positions_angstrom": [[0.515, 2.108, 12.228], [0.514, 7.755, 8.003], [7.578, 5.099, 6.041], [5.448, 2.96, 7.395], [9.995, 10.206, 12.092], [6.96, 9.418, 5.824], [7.444, 9.768, 12.45], [9.92, 3.203, 12.622], [2.98, 0.289, 9.597], [1.35, 4.02, 5.457], [1.807, 10.325, 13.172], [0.034, 3.964, 6.441], [1.735, 0.624, 10.606], [4.05, 1.545, 14.33], [3.249, 5.728, 5.687], [6.077, 6.374, 8.295], [7.47, 6.648, 5.467], [9.711, 6.139, 9.566], [0.929, 0.524, 12.037], [3.808, 7.034, 6.451], [4.92, 4.121, 11.2], [5.019, 5.631, 11.75], [5.039, 7.69, 5.622], [7.672, 0.57, 15.53], [8.169, 6.582, 11.655], [7.935, 9.424, 9.888], [7.637, 1.487, 10.375], [6.339, 6.613, 11.465], [6.71, 7.757, 7.728], [0.316, 5.029, 7.633], [7.946, 0.366, 9.229], [4.275, 8.889, 11.658], [4.504, 6.445, 7.825], [2.979, 3.756, 7.528], [7.6, 2.149, 15.525], [4.092, 10.061, 10.549], [9.863, 4.485, 11.637], [4.164, 3.02, 8.352], [9.654, 6.037, 11.159], [1.691, 3.463, 17.068], [4.05, 3.232, 5.204], [1.842, 6.212, 9.687], [5.555, 2.891, 5.789], [8.921, 9.703, 13.198], [9.461, 0.794, 8.635], [3.743, 1.508, 8.761], [9.966, 0.881, 7.106], [6.452, 3.604, 11.282], [0.534, 10.145, 6.793], [2.902, 4.169, 5.937], [2.411, 9.718, 8.532], [6.414, 6.2, 9.851], [6.595, 4.036, 5.277], [8.382, 2.614, 12.69], [0.008, 2.388, 6.829], [8.892, 0.144, 14.519], [2.361, 5.249, 12.167], [0.416, 6.918, 11.752], [3.053, 7.8, 11.586], [0.559, 6.25, 8.644], [9.084, 4.483, 5.875], [7.146, 2.221, 11.695], [1.488, 8.949, 7.447], [4.375, 3.877, 9.715], [8.576, 0.774, 6.295], [6.12, 1.372, 5.614], [6.996, 5.216, 7.576], [7.029, 0.372, 6.55], [1.983, 6.537, 11.315], [2.605, 8.134, 6.561], [6.599, 0.377, 8.174], [6.583, 7.89, 6.104], [3.077, 2.366, 15.918], [2.943, 7.157, 17.11], [6.461, 5.634, 22.788], [1.542, 0.386, 20.982], [4.577, 4.23, 18.74], [2.653, 9.132, 21.264], [10.129, 3.631, 14.179], [9.318, 3.884, 20.783], [6.016, 1.412, 12.565], [1.595, 5.578, 17.486], [2.338, 0.391, 16.121], [9.143, 3.842, 18.668], [4.018, 2.136, 22.752], [9.857, 7.201, 15.453], [0.066, 0.382, 22.369], [4.072, 0.386, 20.788], [9.267, 2.135, 22.743], [2.656, 2.135, 21.272], [7.903, 5.633, 21.26], [9.266, 5.638, 22.739], [6.462, 9.128, 22.788], [2.812, 2.034, 19.026], [1.21, 2.134, 22.796], [5.317, 0.38, 22.373], [4.069, 3.882, 20.788], [3.03, 9.227, 18.841], [5.38, 5.998, 18.478], [6.788, 3.881, 20.981], [4.542, 7.829, 18.384], [5.316, 7.38, 22.366], [5.763, 9.501, 18.676], [5.316, 3.882, 22.374], [7.904, 2.132, 21.265], [8.081, 5.597, 19.177], [2.833, 5.293, 19.085], [1.539, 3.884, 20.982], [6.491, 6.875, 13.175], [8.757, 4.319, 16.802], [9.316, 7.382, 20.777], [6.789, 0.382, 20.978], [0.065, 5.353, 18.732], [5.764, 8.209, 11.158], [8.129, 4.008, 15.044], [0.064, 3.883, 22.371], [9.354, 0.548, 18.694], [2.653, 5.635, 21.266], [1.208, 5.636, 22.79], [9.32, 0.387, 20.781], [8.698, 5.871, 14.333], [4.067, 7.381, 20.782], [6.461, 2.13, 22.792], [4.553, 0.788, 18.751], [8.106, 2.142, 19.164], [0.542, 8.839, 15.28], [1.725, 9.101, 17.06], [4.292, 3.907, 16.705], [4.457, 6.205, 15.072], [0.463, 7.415, 17.469], [0.376, 10.03, 18.096], [0.064, 7.383, 22.363], [0.77, 5.654, 15.544], [1.535, 7.384, 20.971], [4.019, 9.131, 22.738], [7.903, 9.132, 21.258], [4.31, 10.13, 15.237], [5.484, 2.441, 18.99], [6.787, 7.382, 20.971], [1.21, 9.13, 22.788], [9.264, 7.137, 18.623], [9.268, 9.134, 22.733], [4.017, 5.636, 22.743], [7.907, 0.027, 17.083], [4.592, 1.007, 16.783], [6.215, 4.637, 14.784], [4.058, 3.288, 12.341], [2.948, 8.627, 14.934], [2.307, 3.65, 14.411], [7.106, 9.146, 11.063], [8.32, 9.099, 19.102], [3.796, 7.463, 15.71], [6.364, 10.383, 14.817], [5.695, 6.023, 14.168], [4.68, 2.064, 13.088], [9.005, 8.167, 13.704], [7.182, 9.505, 18.084], [2.832, 4.106, 13.019], [8.465, 7.441, 16.84], [4.945, 4.866, 15.687], [6.174, 10.369, 13.203], [0.041, 2.24, 18.613], [4.738, 9.574, 13.07], [4.863, 8.532, 16.468], [8.08, 6.892, 13.331], [1.671, 9.312, 14.311], [0.932, 4.325, 14.777], [1.512, 2.528, 18.326]]}, "structure_after_r2SCAN": {"cell_angstrom": [10.5, 10.5, 28.0], "elements": "O O Si O O O O Si Si O O Si O O O Si O O Si Si Si O O Si O O O Si O O Si Si O O O O O Si Si O O O Si Si O O Si O O Si O O O O O O O O O Si O Si Si O O O O Si Si O O Si Hf O O O Hf Hf O O O Hf O Hf O Hf Hf O O Hf Hf O O O O Hf O O O O Hf Hf O Hf Hf O O O O O O O O O Hf Hf Hf Hf O O O O O Hf O O Hf O O O O Hf O O O Hf Hf O O O Hf O O O O O O O O Be O Be O Be Be O Be Be O Be Be O O O Be Be Be Be", "tags": "100010111010110001101101111100110011101101010001000101011110010100001000112212121111212222222122211212122112112211121222122111111112122211221221111111111111111111111111", "positions_angstrom": [[0.51, 2.194, 12.169], [0.514, 7.755, 8.003], [7.578, 5.099, 6.041], [5.448, 2.96, 7.395], [9.952, 10.315, 11.994], [6.96, 9.418, 5.824], [7.403, 9.839, 12.364], [9.896, 3.258, 12.586], [2.952, 0.317, 9.571], [1.35, 4.02, 5.457], [1.783, 10.394, 13.057], [0.034, 3.964, 6.441], [1.687, 0.706, 10.519], [3.991, 1.613, 14.212], [3.249, 5.728, 5.687], [6.077, 6.374, 8.295], [7.47, 6.648, 5.467], [9.697, 6.153, 9.538], [0.894, 0.611, 11.949], [3.808, 7.034, 6.451], [4.935, 4.175, 11.158], [5.028, 5.668, 11.76], [5.039, 7.69, 5.622], [7.608, 0.682, 15.402], [8.136, 6.658, 11.591], [7.95, 9.415, 9.851], [7.638, 1.5, 10.335], [6.322, 6.672, 11.429], [6.71, 7.757, 7.728], [0.316, 5.029, 7.633], [7.953, 0.364, 9.212], [4.25, 8.922, 11.602], [4.504, 6.445, 7.825], [2.979, 3.756, 7.528], [7.52, 2.257, 15.384], [4.057, 10.109, 10.526], [9.818, 4.548, 11.619], [4.164, 3.02, 8.352], [9.624, 6.089, 11.129], [1.606, 3.595, 16.882], [4.05, 3.232, 5.204], [1.841, 6.225, 9.667], [5.555, 2.891, 5.789], [8.883, 9.802, 13.098], [9.461, 0.794, 8.635], [3.743, 1.508, 8.761], [9.966, 0.881, 7.106], [6.464, 3.651, 11.219], [0.534, 10.145, 6.793], [2.902, 4.169, 5.937], [2.411, 9.718, 8.532], [6.385, 6.187, 9.843], [6.595, 4.036, 5.277], [8.368, 2.646, 12.631], [0.008, 2.388, 6.829], [8.844, 0.244, 14.416], [2.339, 5.299, 12.12], [0.392, 6.974, 11.705], [3.032, 7.838, 11.538], [0.559, 6.25, 8.644], [9.084, 4.483, 5.875], [7.136, 2.257, 11.633], [1.488, 8.949, 7.447], [4.384, 3.922, 9.679], [8.576, 0.774, 6.295], [6.12, 1.372, 5.614], [6.996, 5.216, 7.576], [7.029, 0.372, 6.55], [1.959, 6.582, 11.282], [2.605, 8.134, 6.561], [6.599, 0.377, 8.174], [6.583, 7.89, 6.104], [3.034, 2.448, 15.799], [2.868, 7.296, 16.98], [6.357, 5.799, 22.627], [1.438, 0.551, 20.821], [4.494, 4.353, 18.594], [2.549, 9.298, 21.103], [10.087, 3.682, 14.144], [9.214, 4.049, 20.623], [5.981, 1.462, 12.481], [1.52, 5.713, 17.342], [2.291, 0.475, 16.008], [9.06, 3.996, 18.519], [3.914, 2.301, 22.591], [9.82, 7.302, 15.32], [-0.038, 0.547, 22.208], [3.968, 0.551, 20.627], [9.163, 2.3, 22.582], [2.552, 2.3, 21.112], [7.799, 5.798, 21.099], [9.162, 5.803, 22.578], [6.358, 9.294, 22.628], [2.73, 2.2, 18.842], [1.106, 2.299, 22.635], [5.213, 0.545, 22.212], [3.965, 4.048, 20.628], [2.933, 9.359, 18.72], [5.3, 6.122, 18.347], [6.684, 4.046, 20.82], [4.443, 7.944, 18.276], [5.212, 7.546, 22.206], [5.673, 9.625, 18.551], [5.212, 4.047, 22.213], [7.8, 2.298, 21.105], [8.003, 5.758, 19.022], [2.755, 5.445, 18.934], [1.435, 4.049, 20.822], [6.464, 7.009, 13.118], [8.629, 4.469, 16.666], [9.212, 7.547, 20.616], [6.685, 0.547, 20.818], [-0.018, 5.485, 18.569], [5.729, 8.252, 11.065], [8.055, 4.113, 14.912], [-0.04, 4.048, 22.211], [9.259, 0.702, 18.541], [2.549, 5.8, 21.105], [1.104, 5.801, 22.629], [9.216, 0.552, 20.62], [8.67, 5.958, 14.207], [3.963, 7.546, 20.621], [6.357, 2.295, 22.632], [4.488, 0.917, 18.613], [8.021, 2.3, 19.004], [0.505, 8.932, 15.137], [1.637, 9.231, 16.95], [4.24, 4.012, 16.568], [4.394, 6.313, 14.956], [0.393, 7.533, 17.33], [0.267, 10.138, 17.97], [-0.04, 7.548, 22.203], [0.733, 5.76, 15.399], [1.431, 7.549, 20.811], [3.915, 9.296, 22.578], [7.799, 9.297, 21.097], [4.259, 10.206, 15.119], [5.402, 2.572, 18.866], [6.683, 7.548, 20.81], [1.106, 9.295, 22.628], [9.179, 7.293, 18.466], [9.164, 9.299, 22.573], [3.913, 5.801, 22.583], [7.821, 0.158, 16.953], [4.541, 1.126, 16.653], [6.141, 4.735, 14.637], [4.044, 3.34, 12.263], [2.914, 8.707, 14.782], [2.261, 3.711, 14.302], [7.077, 9.175, 11.0], [8.217, 9.237, 18.952], [3.742, 7.577, 15.595], [6.314, 10.466, 14.713], [5.623, 6.126, 14.046], [4.649, 2.11, 12.985], [8.982, 8.264, 13.584], [7.089, 9.644, 17.944], [2.807, 4.137, 12.928], [8.406, 7.583, 16.679], [4.883, 4.975, 15.555], [6.132, 10.428, 13.115], [-0.046, 2.38, 18.422], [4.723, 9.62, 12.994], [4.804, 8.636, 16.359], [8.047, 7.0, 13.246], [1.642, 9.374, 14.182], [0.9, 4.373, 14.728], [1.422, 2.672, 18.138]]}, "run_times": ["melt and quench of 2 cells with the learned potential PET-MAD, 64 runs (168 atoms): 2,757 to 4,748 s each on 4 vCPUs (AMD EPYC, Intel Xeon).", "r²SCAN relaxation, 128 runs (168 atoms): 110 to 756 s each on 16 vCPUs (AMD EPYC, Intel Xeon).", "HSE06 single point, 4 runs (168 atoms): 396 to 638 s each on 16 vCPUs (AMD EPYC, Intel Xeon)."]}